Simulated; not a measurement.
{"formula": "Ag6MgF8", "space_group": "R-3", "property": "phonon spectrum", "method": {"name": "harmonic phonons by finite displacements in r²SCAN", "program": "The DFT code for the forces and phonopy 4.13 for the interpolation, with our own scripts for the force constants and sums", "known_error": "In our tests of r²SCAN on insulators without moments, the highest optical frequency at Γ, without any longitudinal shift, was typically 1.3% from the measured one (91 crystals) and the entropy at 298 K 1.2% (62), with nine in ten within about 6 and 4%, but one soft polar mode was 30% too low."}, "notes": ["The force constants are from frozen waves at 4 distinct wavevectors, on a superlattice that is at least 12 Å across.", "The LO–TO splitting is from Born charges and ε∞ found by perturbation theory with r²SCAN.", "The optical frequencies at Γ are without the shift of the longitudinal modes.", "The sums over the modes are given whether or not the crystal survives to each temperature, and leave out anharmonicity and thermal expansion.", "An instability between the calculated wavevectors could be missed, as could a weak one to a uniform strain.", "The Debye temperature is that of a Debye spectrum with the same mean frequency, and can lie far from the usual one, which rests on the sound waves.", "The dispersion's lines are in the reciprocal axes of the conventional cell, and run from Γ up to the wave that doubles the primitive cell. A point with * is interpolated, which is least sure for the lowest branches, and can make a real mode imaginary. At ζ = 0 the longitudinal modes have their shift for that direction.", "Wavevectors q are in the reciprocal axes of the conventional cell.", "The remaining notes are on the crystal's structure and ground state.", "r²SCAN puts Cu's and Ag's filled d levels too high, so such a compound's gap is typically 1 to 2 eV too narrow, and can close."], "structure": {"cell": {"a": 7.069, "c": 14.085}, "sites": [["Ag", "18f", 0.0004, 0.4228, 0.9063], ["Mg", "3a", 0, 0, 0], ["F", "6c", 0, 0, 0.3508], ["F", "18f", 0.0296, 0.7875, 0.9191]], "relaxed_in": "r²SCAN", "starting_structure": "a calculated one from the Alexandria database"}, "values": {"has_imaginary_modes": false, "highest_frequency_cm-1": 472, "optical_frequencies_at_gamma_cm-1": [40, 50, 50, 57, 57, 69, 69, 70, 77, 77, 85, 88, 110, 121, 121, 134, 141, 147, 147, 153, 153, 169, 197, 197, 200, 209, 209, 223, 224, 224, 244, 273, 283, 283, 307, 307, 318, 318, 418, 424, 435, 435], "highest_longitudinal_frequency_at_gamma_cm-1": 472, "frequencies_at_zone_boundary_cm-1": {"q = (1/2, 0, 1/2)": [36, 40, 45, 46, 50, 52, 54, 55, 60, 73, 77, 82, 84, 89, 101, 102, 105, 119, 123, 138, 148, 155, 155, 164, 175, 177, 188, 201, 205, 220, 226, 238, 248, 257, 268, 283, 284, 306, 313, 319, 330, 420, 427, 435, 468], "q = (0, 1/2, 1)": [37, 38, 41, 44, 50, 51, 60, 60, 64, 68, 78, 82, 84, 87, 98, 103, 111, 112, 122, 140, 143, 146, 159, 165, 175, 186, 191, 198, 211, 225, 226, 239, 245, 249, 263, 275, 284, 303, 315, 318, 343, 418, 431, 446, 453], "q = (0, 0, 3/2)": [41, 41, 41, 44, 44, 48, 48, 63, 66, 66, 67, 82, 84, 84, 99, 104, 104, 115, 124, 124, 127, 174, 174, 184, 190, 190, 190, 198, 208, 221, 221, 225, 225, 267, 277, 280, 280, 292, 292, 334, 334, 416, 439, 439, 459]}, "dispersion_cm-1": {"(ζ, 0, 0)": {"ζ = 0": [0, 0, 0, 40, 50, 50, 57, 63, 69, 69, 70, 77, 79, 85, 88, 110, 121, 121, 134, 141, 147, 153, 153, 165, 169, 197, 200, 205, 209, 209, 223, 224, 244, 265, 273, 283, 283, 307, 318, 318, 323, 418, 424, 435, 472], "ζ = 3/4*": [34, 38, 42, 43, 46, 50, 55, 57, 63, 71, 77, 82, 86, 92, 95, 101, 106, 113, 120, 131, 137, 162, 166, 173, 182, 185, 194, 199, 206, 221, 226, 228, 236, 262, 271, 278, 289, 296, 304, 325, 335, 418, 437, 441, 456], "ζ = 3/2": [37, 38, 41, 44, 50, 51, 60, 60, 64, 68, 78, 82, 84, 87, 98, 103, 111, 112, 122, 140, 143, 146, 159, 165, 175, 186, 191, 198, 211, 225, 226, 239, 245, 249, 263, 275, 284, 303, 315, 318, 343, 418, 431, 446, 453]}, "(ζ, ζ, 0)": {"ζ = 0": [0, 0, 0, 40, 50, 50, 57, 63, 69, 69, 70, 77, 79, 85, 88, 110, 121, 121, 134, 141, 147, 153, 153, 165, 169, 197, 200, 205, 209, 209, 223, 224, 244, 265, 273, 283, 283, 307, 318, 318, 323, 418, 424, 435, 472], "ζ = 1/3*": [35, 42, 43, 47, 50, 50, 55, 61, 70, 70, 73, 80, 83, 89, 94, 102, 113, 118, 122, 142, 144, 150, 159, 162, 172, 179, 184, 194, 213, 225, 237, 242, 243, 252, 265, 268, 293, 305, 306, 318, 339, 419, 430, 446, 456], "ζ = 1/2": [37, 38, 41, 44, 50, 51, 60, 60, 64, 68, 78, 82, 84, 87, 98, 103, 111, 112, 122, 140, 143, 146, 159, 165, 175, 186, 191, 198, 211, 225, 226, 239, 245, 249, 263, 275, 284, 303, 315, 318, 343, 418, 431, 446, 453]}, "(0, 0, ζ)": {"ζ = 0": [0, 0, 0, 40, 50, 50, 57, 57, 69, 69, 70, 77, 77, 88, 94, 110, 121, 121, 141, 147, 147, 153, 153, 155, 197, 197, 200, 202, 209, 209, 224, 224, 234, 244, 283, 283, 284, 307, 307, 318, 318, 418, 435, 435, 457], "ζ = 3/4*": [27, 27, 41, 41, 43, 56, 56, 61, 63, 63, 65, 78, 91, 91, 98, 109, 110, 110, 128, 128, 130, 166, 168, 168, 191, 191, 196, 205, 219, 220, 220, 223, 223, 257, 281, 281, 281, 299, 299, 327, 327, 417, 437, 437, 458], "ζ = 3/2": [41, 41, 41, 44, 44, 48, 48, 63, 66, 66, 67, 82, 84, 84, 99, 104, 104, 115, 124, 124, 127, 174, 174, 184, 190, 190, 190, 198, 208, 221, 221, 225, 225, 267, 277, 280, 280, 292, 292, 334, 334, 416, 439, 439, 459]}}, "density_of_states": {"bin_width_cm-1": 25, "percent_of_modes": [0, 11, 12, 10, 8, 5, 8, 7, 6, 6, 5, 5, 5, 3, 0, 0, 2, 5, 2]}, "mean_frequency_cm-1": 181, "mean_frequency_by_element_cm-1": {"Ag": 85, "Mg": 348, "F": 231}, "debye_temperature_of_the_mean_frequency_K": 347, "widest_gap_cm-1": 73, "branch_groups": [{"branches": 41, "range_cm-1": [0, 343], "kinetic_energy_percent": {"F": 53, "Ag": 44}}, {"branches": 4, "range_cm-1": [416, 472], "kinetic_energy_percent": {"F": 58, "Mg": 42}}], "zero_point_energy_meV_per_atom": 33.6, "vibrational_free_energy_meV_per_atom": {"50 K": 33, "100 K": 27, "200 K": 6, "298 K": -26, "600 K": -166, "1000 K": -410}, "vibrational_entropy_J_per_K_mol_atoms": {"50 K": 5.7, "100 K": 14.0, "200 K": 26.7, "298 K": 35.5, "600 K": 52.2, "1000 K": 64.7}, "isochoric_heat_capacity_J_per_K_mol_atoms": {"50 K": 8.6, "100 K": 15.3, "200 K": 21.0, "298 K": 22.9, "600 K": 24.4, "1000 K": 24.7}, "isochoric_specific_heat_at_298_K_J_per_g_K": 0.418, "mean_on_site_force_constant_N_per_m": {"Ag": 62, "Mg": 194, "F": 71}, "rms_displacement_along_one_axis_at_298_K_Å": {"Ag": 0.141, "Mg": 0.101, "F": 0.142}, "rms_displacement_along_one_axis_at_0_K_Å": {"Ag": 0.049, "Mg": 0.052, "F": 0.071}, "rms_displacement_by_axis_at_298_K_Å": {"Ag": {"c": 0.134, "perpendicular to c": 0.145}, "Mg": {"c": 0.098, "perpendicular to c": 0.103}, "F": {"c": 0.15, "perpendicular to c": 0.137}}}, "ground_state": {"method": "r²SCAN", "program": "dft", "energy_above_hull_meV_per_atom": 24, "magnetic_order": "none"}, "notes_on_the_results": {"notes": ["The zone's boundary is listed only where a wave doubles the cell. The softest mode there has 90% of its kinetic energy on Ag. Ag moves furthest."]}, "run_times": {"this_property": ["r²SCAN single point (15 atoms, 6×6×6 k-mesh): 19 s on 4 vCPUs (AMD EPYC).", "r²SCAN single point, 73 runs: from 12 s (15 atoms, 6×6×6 k-mesh) to 70 s (30 atoms, 108 k-points) on 16 vCPUs (AMD EPYC), summing to 57 min.", "r²SCAN DFPT permittivity and Born charges with their ground state (15 atoms, 5×5×5 k-mesh, further k-points of its own for the field's response): 70 s on 16 vCPUs (AMD EPYC).", "phonopy, phonon spectrum and thermal properties from given force constants (15 atoms): 3 s on 4 vCPUs (AMD EPYC).", "phonopy, phonon density of states from given force constants (15 atoms): 2 s on 4 vCPUs (AMD EPYC).", "phonopy, phonon dispersion from given force constants (15 atoms): 1 s on 4 vCPUs (AMD EPYC).", "Together these used 15 vCPU-hours."]}}